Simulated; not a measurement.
{"formula": "CsVO3", "space_group": "Pbcm", "property": "the band gap in the modified Becke–Johnson potential, a semilocal stand-in for a hybrid", "method": {"name": "the mBJ potential, starting from the crystal as relaxed in r²SCAN", "program": "VASP 6.6.1", "run_in": "mBJ", "in_general": "Tran and Blaha's potential (2009) is made for gaps. It is self-consistent on the ground state's structure and magnetic order, without spin–orbit coupling. In our tests against measured gaps, it erred by 0.2 eV without bias for 29 common s–p semiconductors, where r²SCAN was 0.55 too low. mBJ averaged 0.7 too low for wide-gap insulators, 0.4 for empty d shells and 1.3 for copper(I). Open d shells can be far off. VASP gives the potential and its levels, and our own scripts find the band edges.", "caveats": ["The authors of mBJ fitted its two parameters to the measured band gaps of 23 solids, and this crystal may have been among them."]}, "structure": {"cell": {"a": 5.458, "b": 12.305, "c": 5.783}, "sites": [["Cs", "4d", 0.0859, 0.0977, 0.25], ["V", "4d", 0.4494, 0.8279, 0.25], ["O", "4c", 0.4588, 0.25, 0], ["O", "4d", 0.1514, 0.8471, 0.25], ["O", "4d", 0.4102, 0.4451, 0.25]], "relaxed_in": "r²SCAN", "starting_structure": "a measured one from the Crystallography Open Database"}, "values": {"band_gap_in_mBJ_in_eV": 3.82, "excess_of_the_least_direct_gap_over_the_band_gap_in_mBJ_in_eV": 0.02}, "notes_on_the_results": {"notes": ["Band gap in mBJ, by VASP, on the structure that r²SCAN gave: 3.82 eV, indirect, from a point near k = (0.5, 0, 0.33) to the zone-boundary point k = (0.5, 0, 0). The least direct gap is 3.84 eV, at the zone-boundary point k = (0.5, 0, 0). Here k is in the reciprocal axes of the conventional cell.", "The potential's strength c, which follows from the cell's mean of |∇ρ|/ρ, is 1.41. Becke and Johnson's own potential has c = 1.", "Band gap in r²SCAN itself, by our DFT code in the ground state: 3.49 eV, indirect, from a point near k = (0.5, 0, 0.36) to the zone-boundary point k = (0.5, 0, 0)."]}, "run_times": {"this_calculation": ["VASP, mBJ ground state and band-edge search (20 atoms, 24 k-points): 10 min on 16 vCPUs (AMD EPYC)."]}}